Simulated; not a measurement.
{"formula": "C5H9NO2PbS", "space_group": "P2_1", "property": "effective masses", "method": {"name": "r²SCAN+rVV10 without spin–orbit coupling or phonons, as the bare bands' conductivity masses, averaged over each edge's carriers at 300 K", "program": "The DFT code and BoltzTraP2 26.3.1", "known_error": "Without spin–orbit coupling, masses in compounds of Tl, Pb, Bi, Po or At can be far off, and in our tests on two lead chalcogenides were about four times the measured ones or more."}, "notes": ["The layers lie in the ab plane.", "A carrier's mass is the harmonic mean over directions.", "The distance to the next band is the least at one k-point, among the states within 0.1 eV of the edge.", "Spin–orbit coupling on its heavy atoms can change the masses markedly.", "Coordinates of k are in the reciprocal axes of the conventional cell.", "The remaining notes are on the crystal's structure and ground state.", "The gap in r²SCAN+rVV10 is typically 20 to 30% too narrow, by our tests.", "With spin–orbit coupling a gap in r²SCAN+rVV10 is usually too narrow, so it needn't be nearer the real one than the gap without."], "values": {"electron_mass_mₑ": 1.7, "electron_masses_by_direction_mₑ": {"at 3° from a": 0.92, "along b": 1.7, "at 3° from the normal to the ab plane": 7.6}, "electron_mass_within_layers_mₑ": 1.2, "electron_density_of_states_mass_mₑ": 1.9, "effective_density_of_conduction_states_at_300_K_per_cm3": 6.4e+19, "conduction_bottom_at": "zone-boundary point k = (0.5, 0, 0)", "distance_to_the_next_conduction_band_eV": 0.35, "hole_mass_mₑ": 1.6, "hole_masses_by_direction_mₑ": {"along b": 0.59, "along a": 11, "normal to the ab plane": 38}, "hole_mass_within_layers_mₑ": 1.1, "hole_density_of_states_mass_mₑ": 8.9, "effective_density_of_valence_states_at_300_K_per_cm3": 6.6e+20, "valence_top_at": "near k = (0.19, 0.44, 0.17)", "distance_to_the_next_valence_band_eV": 0.0}, "structure": {"cell": {"a": 6.211, "b": 6.139, "c": 10.131, "beta": 108.01}, "sites": [["N", "2a", 0.046, 0.0026, 0.3268], ["H", "2a", 0.0476, 0.6464, 0.8743], ["H", "2a", 0.0471, 0.8471, 0.2899], ["H", "2a", 0.1099, 0.5268, 0.6606], ["H", "2a", 0.2004, 0.9136, 0.0378], ["H", "2a", 0.2258, 0.3012, 0.0078], ["H", "2a", 0.29, 0.7871, 0.2032], ["H", "2a", 0.3455, 0.4803, 0.1486], ["H", "2a", 0.4929, 0.8949, 0.1314], ["H", "2a", 0.4802, 0.7919, 0.9027], ["Pb", "2a", 0.2942, 0.1108, 0.5583], ["C", "2a", 0.0375, 0.3929, 0.2815], ["C", "2a", 0.078, 0.1666, 0.2287], ["C", "2a", 0.3128, 0.1418, 0.2067], ["C", "2a", 0.3245, 0.9198, 0.1414], ["C", "2a", 0.3531, 0.3163, 0.11], ["O", "2a", 0.0199, 0.0462, 0.8015], ["O", "2a", 0.0624, 0.4081, 0.4116], ["S", "2a", 0.4578, 0.6497, 0.6245]], "relaxed_in": "r²SCAN+rVV10", "starting_structure": "a measured one from the Crystallography Open Database"}, "ground_state": {"method": "r²SCAN+rVV10", "program": "dft", "energy_above_hull_meV_per_atom": 123, "magnetic_order": "none"}, "run_times": {"this_property": ["r²SCAN+rVV10 single point with band energies, 7 runs (38 atoms, 24 k-points): from 8 s (bands at 1 k-point) to 51 s (bands at 277 k-points) on 16 vCPUs (AMD EPYC), summing to 3.9 min.", "BoltzTraP2, band interpolation and Boltzmann transport (38 atoms, 4 bands, 785 irreducible k-points): 23 s on 4 vCPUs (Intel Xeon).", "Together these used 64 vCPU-minutes."]}}